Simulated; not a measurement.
{"formula": "V2Se3S", "space_group": "Pm", "property": "band gap", "method": {"name": "HSE06, without phonons or spin–orbit coupling", "program": "dft", "known_error": "In our tests HSE06 left no gap in two magnets that are measured to have one of about 1 eV or more."}, "notes": ["The calculation keeps the crystal's symmetry, so it could miss a gap that needs orbitals or charges to order, or atoms to pair.", "The remaining notes are on the crystal's structure and ground state.", "Without a U, r²SCAN+rVV10 can turn an insulating sulfide or selenide with moments into a metal, as r²SCAN did GaV₄S₈ in our tests, though most such metals had no gap in HSE06 either.", "r²SCAN+rVV10 can give a metal moments that are too large, or that the real one lacks, and can choose the wrong order."], "caution": "Some of these results are doubtful; see the notes after them.", "structure": {"cell": {"a": 5.996, "b": 3.328, "c": 5.91, "beta": 89.81}, "sites": [["V", "1a", 0, 0, 0], ["V", "1b", 0.44, 0.5, -0.0026], ["Se", "1a", 0.3033, 0, 0.7215], ["Se", "1a", 0.6418, 0, 0.2361], ["Se", "1b", 0.7985, 0.5, 0.7559], ["S", "1b", 0.1382, 0.5, 0.2417]], "relaxed_in": "r²SCAN+rVV10", "starting_structure": "a calculated one from the Open Quantum Materials Database"}, "values": {"band_gap_eV": 0.0}, "ground_state": {"method": "r²SCAN+rVV10", "program": "dft", "energy_above_hull_meV_per_atom": 23, "band_gap_eV": 0.0, "magnetic_order": "ferromagnetic"}, "notes_on_the_results": {"notes": ["Neither spin has a gap at the Fermi level in HSE06.", "HSE06's state is the lower of two that were found with the d or f orbitals filled differently, by 1 meV per atom."]}, "run_times": {"this_property": ["HSE06 single point with band energies, 2 runs (6 atoms, 128 k-points, bands at 5 k-points, spin-polarised): 56 to 66 s each on 16 vCPUs (AMD EPYC).", "PBEsol+U single point, 6 runs (6 atoms, 45 k-points, spin-polarised): 6 to 29 s each on 4 vCPUs, summing to 1.7 min.", "PBEsol+U search for the lowest filling of the orbitals (6 atoms, 45 k-points, spin-polarised, light settings): 61 s on 4 vCPUs (Intel Xeon).", "Together these used 44 vCPU-minutes."]}}